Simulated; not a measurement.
{"material": "A free film of antipolar orthorhombic (Pbca) HfO2 with (001) faces, 6 layers of cations thick, at -1.5% biaxial strain, bare", "series": ["A free film of antipolar orthorhombic (Pbca) HfO2 with (001) faces, 6 layers of cations thick, bare. What changes is the strain.", "A free film of HfO2 with faces that come from the fluorite cube's {100}, 6 layers of cations thick, at -1.5% biaxial strain, bare. What changes is the phase and its face.", "A free film of a compound in the phase antipolar orthorhombic (Pbca) with (001) faces, 6 layers of cations thick, at -1.5% biaxial strain, bare. What changes is the compound."], "method": "Plane-wave PAW DFT in VASP 6.6.1, with static nuclei and a 600 eV cutoff, on a neutral periodic film of Hf24O48 with 14 Å of vacuum and a dipole correction. It was cut from the crystal's r²SCAN+rVV10 structure (indexed on a cell of 9.976, 5.215 and 5.042 Å at 90.0°, 90.0° and 90.0°), with a face of 5.137 × 9.827 Å at 90.0°. Energies are on a 2×1 k-mesh that is shifted off Γ. Levels are on a 2×2 one with Γ, which can miss a band's edge, and so are HSE06's energies, as differences from r²SCAN+rVV10's. One-shot HSE06 is HSE06's energy and levels on r²SCAN+rVV10's orbitals, without self-consistency. There is no vibrational energy, substrate or electrode. The learned potential PET-MAD, with an electrostatic term of ours, relaxed 2009 arrangements of a face on 6 cuts of the crystal, with the inside held, and then 83 whole films. It also relaxed 13 starts made from the forms that like films take at another thickness or strain, in a smaller cell or in a like compound. With steps from PET-MAD, r²SCAN+rVV10 relaxed 4 structures, and this is the lowest that keeps the phase. The others ended +0.01, +0.02 and -0.98 eV from it. No larger cell was searched, and no other phase unless this film or a like one fell into it. Every atom was free, with no symmetry. The other functionals' values are single points on that structure and on its crystal's. By our own marks, a film keeps its phase if at most a twentieth of its middle layers' bonds break, as few are new, and as vectors they lie within 0.35 Å of the crystal's on average. A bond that moves by over 1.2 Å counts as broken.", "known_errors": ["r²SCAN+rVV10's bare surface energies, as means over Wulff shapes, against 17 measured on oxides, nearly all by calorimetry on powders: 28% off on average (our mark is 25%), and 7 are too large in size; the changes between them are 79% off (mark 50%), and 37 of 49 go the right way. This missed our marks. The measurements disagree too: monoclinic ZrO2 has 3.45 J/m² by its heat of solution (Radha et al., 2009), and 1.93 by that of adsorbing water (Drazin and Castro, 2015).", "r²SCAN+rVV10's shifts of the outer atoms, against 18 from diffraction on TiO2, Al2O3, MgO and ZnO: 64% off on average (our mark is 40%), and 12 are too large in size; 16 of 18 have the right sign. This missed our marks.", "The crystals' ionisation energies in HSE06, one-shot or self-consistent, against 9 from photoemission on oxides and GaN: 7% off on average (our mark is 10%), and 3 are too large in size; the changes between them are 71% off (mark 50%), and 24 of 27 go the right way. This missed our marks.", "A search with twice the effort, from another seed, found a lower form, by over 0.02 J/m², in 0 of 40 bare films that keep their phase. The largest gain was 0.00 J/m², or 0% of their mean surface energy.", "The records give the forms so found, but a film with no such start may have missed as much.", "In PBEsol, Quantum ESPRESSO's energies for each area differ from VASP's by 1.1% on average, in 82 of our bare films.", "On average over the 348 of our bare HfO2 films that had both, one-shot HSE06 differs from self-consistent HSE06 by 0.3% in the energy for each area, +0.05 eV (+0.6%) in the ionisation energy and +0.13 eV (+2.5%) in the gap.", "Another code, our DFT code, with its own PAW files, puts the polar, antipolar and tetragonal crystals' r²SCAN+rVV10 energies over the monoclinic's within 2.1 meV per cation of VASP's, and within 3.5%."], "doubts": ["It was cut through a plane of cations, which left at least one face grooved or stepped, with its outer plane only partly filled. Its layers here are equal groups of cations in order of their heights as cut, and one may span two planes.", "Some of these results are doubtful; see the notes after them."], "thickness_at_the_crystal's_density_nm": 1.53, "r²SCAN+rVV10_phase": "Of the 100 bonds that its middle has as cut, it has broken 0, and it has made 0 new. As vectors they lie 0.06 Å from the crystal's. The coordination there is 6.8. So it keeps its phase. It is only metastable, as another film that was found lies 0.98 eV a cell (41 meV per cation) lower in r²SCAN+rVV10, at the same lattice. Of the 84 bonds that that one's middle has as cut, it has broken 18, and it has made 6 new. As vectors they lie 0.62 Å from the crystal's. The coordination there is 6.6. So it has left its phase, as it was cut. Of the compound's crystals that we calculated, each turned and strained to fit, the nearest to its middle is monoclinic (P2₁/c), with the atoms a root-mean-square 0.23 Å off, and the next is non-polar orthorhombic (Pbcn), at 0.33 Å. That is no close fit.", "energies": {"about": "The film's energy over that of its crystal under the same strain, for the area of its two faces, so it's their mean.", "surface_energy_J_per_m2": {"r²SCAN+rVV10": 2.264, "r²SCAN": 1.969, "PBEsol": 1.812, "LDA": 2.072, "one-shot HSE06": 1.801, "spread_as_percent_of_the_main_value": 20}, "the_compound's_usual_phase": "monoclinic (P2₁/c)", "the_film's_energy_over_that_phase's_crystal_meV_per_cation": {"r²SCAN+rVV10": 643.2, "r²SCAN": 592.7, "PBEsol": 542.1, "LDA": 575.0, "one-shot HSE06": 555.6}, "its_own_crystal's_part_of_that_meV_per_cation": {"r²SCAN+rVV10": 48.8, "r²SCAN": 75.6, "PBEsol": 66.5, "LDA": 31.0, "one-shot HSE06": 82.6}}, "r²SCAN+rVV10_stress": {"about": "The film's stress beyond its crystal's, as the mean of its two faces. It's positive where a face would shrink, and x is along the cell's first axis.", "surface_stress_N_per_m": {"xx": -0.71, "yy": 2.41, "xy": -0.01}, "the_crystal's_own_GPa": {"xx": -8.86, "yy": -7.39, "xy": 0.01}}, "levels_eV": {"the_top's_vacuum_over_the_bottom's": {"r²SCAN+rVV10": 0.0, "r²SCAN": 0.0, "PBEsol": 0.0, "LDA": 0.0}, "about_the_edges": "Against the vacuum beside each face. The film's own edges are its last filled and first empty levels, wherever in the film they lie. The crystal's edges are those of the bulk, placed by the mean potential at the middle layers' cations, so they leave out surface states and confinement.", "the_film's_own_edges": {"r²SCAN+rVV10": {"top": {"ionisation_energy": 7.03, "electron_affinity": 2.95}, "bottom": {"ionisation_energy": 7.03, "electron_affinity": 2.95}, "gap": 4.09}, "one-shot HSE06": {"top": {"ionisation_energy": 7.79, "electron_affinity": 2.51}, "bottom": {"ionisation_energy": 7.79, "electron_affinity": 2.51}, "gap": 5.28}}, "the_crystal's_edges": {"r²SCAN+rVV10": {"top": {"ionisation_energy": 7.79, "electron_affinity": 2.82}, "bottom": {"ionisation_energy": 7.79, "electron_affinity": 2.82}, "gap": 4.97}, "one-shot HSE06": {"top": {"ionisation_energy": 8.55, "electron_affinity": 2.32}, "bottom": {"ionisation_energy": 8.55, "electron_affinity": 2.32}, "gap": 6.23}}, "a_triplet's_energy_over_this_state_in_r²SCAN+rVV10": "about 4.3. "}, "r²SCAN+rVV10_structure": {"about": "Coordinations are Hoppe's effective ones, with their weighted bond lengths. An anion's charge is Bader's, with its hydrogens'. A face's anions are those down to 1.2 Å under its outer layer of cations.", "space_group_within_0.05_A": "Pca2_1", "its_cut_leaves_two_like_faces": true, "the_crystal": {"coordination": 6.9, "bond_A": 2.119, "bader_charge_e": 2.66, "anions": ["8 O on 3 cations at 2.09 Å, -1.32 e", "8 O on 4 cations at 2.15 Å, -1.33 e"]}, "layers_of_cations_from_the_top": {"coordination": [5.6, 6.7, 6.8, 6.8, 6.7, 5.6], "bond_A": [2.069, 2.117, 2.119, 2.119, 2.117, 2.069], "bader_charge_e": [2.58, 2.64, 2.65, 2.65, 2.64, 2.58]}, "each_face's_anions_and_any_foreign_ones_inside": {"top": ["2 O on 2 cations at 1.97 Å, -1.23 e", "4 O on 3 cations at 2.10 Å, -1.29 e", "2 O on 4 cations at 2.17 Å, -1.32 e"], "bottom": ["2 O on 2 cations at 1.97 Å, -1.23 e", "4 O on 3 cations at 2.10 Å, -1.29 e", "2 O on 4 cations at 2.17 Å, -1.32 e"]}, "cell_A": [[5.137, 0.0, 0.0], [0.0, 9.827, 0.0], [0.0, 0.0, 30.4]], "fractional_positions": {"O": "0.8023 0.7996 0.7701; 0.3023 0.6999 0.7701; 0.7284 0.5001 0.7121; 0.2283 0.9994 0.7121; 0.2117 0.4822 0.7088; 0.7117 0.0172 0.7088; 0.6926 0.7557 0.6893; 0.1926 0.7436 0.6893; 0.6062 0.2943 0.6499; 0.1062 0.2051 0.6499; 0.7638 0.5245 0.6260; 0.2637 0.9748 0.6260; 0.2346 0.4731 0.6246; 0.7346 0.0262 0.6246; 0.8834 0.7953 0.6040; 0.3835 0.7039 0.6039; 0.3785 0.2077 0.5645; 0.8784 0.2916 0.5645; 0.7402 0.5244 0.5424; 0.2402 0.9749 0.5424; 0.2646 0.4749 0.5413; 0.7646 0.0243 0.5413; 0.1243 0.7081 0.5195; 0.6242 0.7912 0.5195; 0.6242 0.2912 0.4805; 0.1243 0.2081 0.4805; 0.7646 0.5243 0.4587; 0.2646 0.9749 0.4587; 0.2402 0.4749 0.4577; 0.7402 0.0244 0.4576; 0.8784 0.7916 0.4356; 0.3785 0.7076 0.4355; 0.3835 0.2039 0.3961; 0.8834 0.2953 0.3960; 0.7346 0.5261 0.3755; 0.2346 0.9731 0.3754; 0.2637 0.4747 0.3740; 0.7638 0.0244 0.3740; 0.1062 0.7050 0.3501; 0.6062 0.7942 0.3501; 0.1926 0.2436 0.3107; 0.6926 0.2557 0.3107; 0.7117 0.5171 0.2912; 0.2117 0.9821 0.2912; 0.2283 0.4993 0.2880; 0.7284 0.0000 0.2879; 0.3023 0.1998 0.2299; 0.8023 0.2995 0.2299", "Hf": "0.9787 0.6504 0.7389; 0.4787 0.8490 0.7389; 0.4638 0.5889 0.6701; 0.9638 0.9105 0.6701; 0.9606 0.3891 0.6674; 0.4605 0.1103 0.6673; 0.5356 0.3849 0.5846; 0.0356 0.1144 0.5846; 0.0379 0.6206 0.5826; 0.5379 0.8787 0.5826; 0.9674 0.3863 0.5013; 0.4674 0.1129 0.5013; 0.4674 0.6129 0.4987; 0.9674 0.8863 0.4987; 0.5379 0.3786 0.4174; 0.0379 0.1206 0.4174; 0.0356 0.6144 0.4154; 0.5356 0.8849 0.4154; 0.4605 0.6102 0.3327; 0.9606 0.8890 0.3327; 0.9638 0.4104 0.3299; 0.4638 0.0888 0.3299; 0.4787 0.3490 0.2611; 0.9787 0.1504 0.2611"}}, "notes_on_the_results": {"doubts": ["Any faces with which it leaves its phase are passed over, so its faces needn't be those that it has at other thicknesses.", "No barrier towards the lower film was calculated, so this one may only rest on a shoulder on the way there."]}, "run_times": ["a crystal's r²SCAN+rVV10 relaxation in VASP, with steps from PET-MAD, 4 runs (12 to 24 atoms): 415 to 566 s each on 16 vCPUs (AMD EPYC).", "a search of the faces with the learned potential PET-MAD, 6 runs (72 atoms): 227 to 1,071 s each on 16 vCPUs (AMD EPYC, Intel Xeon).", "a film's r²SCAN+rVV10 relaxation in VASP, with steps from PET-MAD, 4 runs (72 atoms): 755 to 952 s each on 16 vCPUs (AMD EPYC, Intel Xeon).", "relaxations with the learned potential PET-MAD, 4 runs (72 atoms): 42 to 102 s each on 8 vCPUs (AMD EPYC, Intel Xeon).", "a film's single points in VASP, in r²SCAN+rVV10, r²SCAN, PBEsol and the LDA, with Bader's charges by critic2 (72 atoms): 1,726 s on 16 vCPUs (AMD EPYC).", "a film's r²SCAN+rVV10 single point in VASP, as a triplet (72 atoms): 1,976 s on 16 vCPUs (AMD EPYC).", "a film's one-shot HSE06 single point in VASP, after one in r²SCAN+rVV10 (72 atoms): 1,373 s on 32 vCPUs (AMD EPYC).", "a crystal's single points in VASP, in r²SCAN+rVV10, r²SCAN, PBEsol and the LDA, with Bader's charges by critic2, 2 runs (24 atoms): 298 to 317 s each on 8 vCPUs (AMD EPYC).", "a crystal's one-shot HSE06 single point in VASP, after one in r²SCAN+rVV10, 3 runs (24 atoms): 200 to 265 s each on 16 vCPUs (AMD EPYC, Intel Xeon).", "a crystal's single points in VASP, in r²SCAN+rVV10, r²SCAN, PBEsol and the LDA, with Bader's charges by critic2, 2 runs (12 to 24 atoms): 176 to 325 s each on 16 vCPUs (AMD EPYC).", "a crystal's one-shot HSE06 single point in VASP, after one in r²SCAN+rVV10 (12 atoms): 135 s on 8 vCPUs (AMD EPYC).", "a crystal's r²SCAN+rVV10 relaxation in VASP, with steps from PET-MAD, 6 runs (12 atoms): 264 to 519 s each on 8 vCPUs (AMD EPYC)."]}